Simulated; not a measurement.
{"formula": "CuAu4Zn2Ge", "space_group": "R-3m", "property": "Bader charges", "method": {"name": "r²SCAN, with Bader's analysis of the density", "program": "our DFT code", "known_error": "In our tests on over 100 crystals, our DFT code's and VASP's mean charges of an element differed by 0.01 e in the median, and by about 0.3 e at most, in perchlorates, where our DFT code's match a calculation with all the electrons."}, "notes": ["A Bader charge is not an oxidation state: in a salt it's usually smaller, and in an alloy it also counts how the atoms share the space.", "Our own script averages the atoms' charges, and gives any maximum of the density on a bond between two like atoms of a non-metal or metalloid to those atoms.", "Electrons between the atoms, as in an electride, count as an atom's unless the density has a maximum there.", "The values leave out spin–orbit coupling."], "values": {"mean_charges_e": {"Cu": 0.36, "Au": -0.51, "Zn": 0.66, "Ge": 0.37}, "mean_basin_volumes_Å3": {"Cu": 11.3, "Au": 19.8, "Zn": 11.4, "Ge": 15.3}}, "structure": {"cell": {"a": 4.411, "c": 22.857}, "sites": [["Cu", "3a", 0, 0, 0], ["Au", "6c", 0, 0, 0.1196], ["Au", "6c", 0, 0, 0.3737], ["Zn", "6c", 0, 0, 0.2573], ["Ge", "3b", 0, 0, 0.5]], "relaxed_in": "r²SCAN", "starting_structure": "a calculated one from the Alexandria database"}, "ground_state": {"method": "r²SCAN", "program": "our DFT code", "energy_above_hull_meV_per_atom": 104, "magnetic_order": "none"}, "run_times": {"this_property": ["Our DFT code, r²SCAN single point with Bader charges (8 atoms, 864 k-points): 60 s on 4 vCPUs (Intel Xeon)."]}}